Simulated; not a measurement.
{"formula": "Sc3MgZn", "space_group": "Cmcm", "property": "orbital make-up of the electronic states", "method": {"name": "r²SCAN, with Löwdin's projections of the states", "program": "our DFT code", "known_error": "In our tests on 61 crystals, our DFT code and VASP agreed within 0.05 eV on a centre and 1 point on a share nine times in ten, but another choice of orbitals often changes a share by 10 to 60% of itself, and typically moves a centre by 0.1 eV, or by 0.3 for an early metal's d and 0.7 for a metal's p."}, "notes": ["Our DFT code projects the states on free atoms' orbitals, made orthogonal by Löwdin's method, and our own script averages over energy, so counts and shares are approximate.", "A shell's centre is the mean energy of the middle 80% of its filled states, over all its element's atoms, and its marks are the means around their 10% and 90% points. Its count includes its share of the bonds, so a formally empty shell has one too.", "In our tests against measurement (in arXiv:1505.05245 and arXiv:2007.11150), r²SCAN put the d states of Zn and Cd 1.6 to 3.2 eV too high.", "Energies are from the Fermi level, and states are counted down to −17 eV. A shell may have gaps between its marks, so its centre is a mean and needn't be a level. Weight in a distant band can pull a mark far out, and the centre too.", "Densities of states are of both spins, and are converged to about 5%, except beside narrow peaks and in dips. Those at the Fermi level are averaged over about 0.1 eV, so beside a steep edge they take in its tail.", "The rest of the states lies in shells that aren't named, such as most elements' outer s, or in no orbital, as between the atoms. Most metals' empty p shells aren't projected on, so their neighbours' counts and shares take in part of that weight.", "The d shell of Sc is wide enough to take in part of the neighbours' states, so its weight in the filled states and at the Fermi level can be too high.", "The remaining notes are on the crystal's structure and ground state.", "r²SCAN can give a metal moments that are too large, or that the real one lacks, and can choose the wrong order."], "structure": {"cell": {"a": 4.828, "b": 18.517, "c": 4.823}, "sites": [["Sc", "4c", 0, 0.0576, 0.25], ["Sc", "4c", 0, 0.2501, 0.25], ["Sc", "4c", 0, 0.4412, 0.25], ["Mg", "4c", 0, 0.8465, 0.25], ["Zn", "4c", 0, 0.6564, 0.25]], "relaxed_in": "r²SCAN", "starting_structure": "a calculated one from the Alexandria database"}, "values": {"filled_shells": {"Sc 3d": {"electrons_per_atom": 2.0, "centre_eV": -1.04, "lower_mark_eV": -3.0, "upper_mark_eV": -0.2}, "Zn 3d": {"electrons_per_atom": 9.9, "centre_eV": -6.9, "lower_mark_eV": -6.9, "upper_mark_eV": -6.9}}, "states_at_the_fermi_level_per_eV_per_atom": 0.78, "mean_states_per_eV_per_atom_in_ranges_from_the_fermi_level": {"−1.5 to 0 eV": 0.88, "−0.3 to 0 eV": 0.92, "0 to 0.3 eV": 0.73, "0 to 1.5 eV": 0.94}, "shares_at_the_fermi_level_percent": {"Sc 3d": 79, "Zn 3d": 1, "the rest": 21}, "states_at_the_fermi_level_per_eV_per_atom_of_its_element": {"Sc 3d": 1.03, "Zn 3d": 0.022}}, "ground_state": {"method": "r²SCAN", "program": "our DFT code", "energy_above_hull_meV_per_atom": 57, "magnetic_order": "ferromagnetic"}, "notes_on_the_results": {"notes": ["Within 1.5 eV of the Fermi level the density of states, per eV and atom and averaged over about 0.1 eV, is highest (1.67) at the upper end of that range. Within 1.5 eV of the Fermi level it is lowest (0.51) at the lower end of that range."]}, "run_times": {"this_property": ["Our DFT code, r²SCAN single point with density of states (10 atoms, 8×8×8 k-mesh, 14×14×14 k-mesh for the density of states, spin-polarised): 93 s on 16 vCPUs (AMD EPYC)."]}}